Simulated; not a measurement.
{"formula": "Ti3Mo2Ga", "space_group": "Cmmm", "property": "plasma frequency and Fermi velocity", "method": {"name": "r²SCAN", "program": "The DFT code and BoltzTraP2 26.3.1", "known_error": "In our tests on 28 metals, its plasma frequencies missed the measured ones by 13% in the median and were mostly too high, most of all in the magnets Fe and FeSn, at 1.7 and 2.6 times the measured."}, "notes": ["BoltzTraP2 interpolated the bands from 3381 irreducible k-points. The sums over the Fermi surface are at 300 K, without spin–orbit coupling. The plasma frequency is Drude's, unscreened. All electrons are taken to have one mean free path λ, which isn't calculated. Correlations that make electrons heavier are left out."], "values": {"plasma_frequency_eV": 3.11, "rms_fermi_velocity_1e5_m_per_s": 2.54, "resistivity_times_mean_free_path_1e-16_ohm_m2": 14.1, "lowest_plasma_frequency_eV": 2.91, "highest_plasma_frequency_eV": 3.38, "resistivity_times_mean_free_path_along_best_axis_1e-16_ohm_m2": 12.7, "resistivity_times_mean_free_path_along_worst_axis_1e-16_ohm_m2": 16.5}, "structure": {"cell": {"a": 4.503, "b": 13.504, "c": 6.224}, "sites": [["Ti", "4k", 0, 0, 0.2402], ["Ti", "8n", 0, 0.3357, 0.2407], ["Mo", "2b", 0.5, 0, 0], ["Mo", "2c", 0.5, 0, 0.5], ["Mo", "4i", 0, 0.1679, 0], ["Ga", "4j", 0, 0.1588, 0.5]], "relaxed_in": "r²SCAN", "starting_structure": "a calculated one from the Alexandria database"}, "ground_state": {"method": "r²SCAN", "program": "dft", "energy_above_hull_meV_per_atom": 44, "magnetic_order": "none"}, "notes_on_the_results": {"notes": ["The plasma frequency is 3.38 eV along c, 3.03 along a and 2.91 along b, with a root mean square of 3.11. On their own k-mesh, these sums have 0.91 states per eV and atom at the Fermi level.", "The resistivity times λ is 12.7 × 10⁻¹⁶ Ω m² along c, 13.7 along a and 16.5 along b, with a harmonic mean of 14.1."]}, "run_times": {"this_property": ["r²SCAN single point with band energies, 11 runs (12 atoms, 240 k-points): from 7 s (bands at 80 k-points) to 35 s (bands at 1,222 k-points) on 16 vCPUs (AMD EPYC), summing to 3.9 min.", "BoltzTraP2, band interpolation and Boltzmann transport, 4 runs (12 atoms, 8 bands): from 3 s (80 irreducible k-points) to 11 s (1,222 irreducible k-points) on 4 vCPUs (AMD EPYC), summing to 23 s.", "BoltzTraP2, band interpolation and Boltzmann transport (12 atoms, 8 bands, 3,381 irreducible k-points): 60 s on 32 vCPUs (AMD EPYC).", "Together these used 96 vCPU-minutes."]}}